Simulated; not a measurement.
{"formula": "Ag7PS6", "space_group": "P2_13", "property": "electronic permittivity and Born charges", "method": {"name": "HSE06 perturbation theory, with the ions held, on the structure from r²SCAN", "program": "dft", "known_error": "In our tests of HSE06 on 19 crystals without moments, the electronic permittivity was typically 2% from the measured one, and at worst 35% too low."}, "notes": ["The indices and the reflectance, at normal incidence, hold well below the gap and above the vibrations, and the polarisability is by Clausius and Mossotti's relation.", "Tensors have x along a and y in the plane of a and b, and a Born tensor is that of the atom at its site's listed position, with a row for each direction of the field. An element's sites are numbered in the structure's order.", "The structure's stability wasn't tested in HSE06.", "The remaining notes are on the crystal's structure and ground state.", "r²SCAN puts Cu's and Ag's filled d levels too high, so such a compound's gap is typically 0.6 to 1.1 eV too narrow, and can close."], "caution": "Some of these results are doubtful; see the notes after them.", "structure": {"cell": {"a": 10.433}, "sites": [["Ag", "4a", 0.0983, 0.0983, 0.0983], ["Ag", "12b", 0.016, 0.3499, 0.3226], ["Ag", "12b", 0.0265, 0.762, 0.7608], ["P", "4a", 0.4982, 0.4982, 0.4982], ["S", "4a", 0.2317, 0.2317, 0.2317], ["S", "4a", 0.6132, 0.6132, 0.6132], ["S", "4a", 0.9655, 0.9655, 0.9655], ["S", "12b", 0.1065, 0.6219, 0.1153]], "relaxed_in": "r²SCAN", "starting_structure": "a calculated one from the Materials Project"}, "values": {"electronic_permittivity": 6.53, "refractive_index": 2.56, "principal_refractive_indices": [2.556, 2.556, 2.556], "birefringence": 0.0, "reflectance_below_the_gap": 0.192, "electronic_polarisability_Å3_per_formula_unit": 43.9, "electronic_permittivity_tensor": [[6.53, 0, 0], [0, 6.53, 0], [0, 0, 6.53]], "born_charges_e": [{"site": "Ag1", "mean": 0.7, "tensor": [[0.7, 0.28, 0.26], [0.26, 0.7, 0.28], [0.28, 0.26, 0.7]]}, {"site": "Ag2", "mean": 1.2, "tensor": [[1.04, -0.11, -0.14], [-0.14, 1.2, 0.12], [-0.04, -0.01, 1.35]]}, {"site": "Ag3", "mean": 1.13, "tensor": [[1.19, -0.1, -0.09], [-0.16, 1.13, -0.09], [0.01, -0.04, 1.07]]}, {"site": "P", "mean": 2.64, "tensor": [[2.64, 0.19, -0.03], [-0.03, 2.64, 0.19], [0.19, -0.03, 2.64]]}, {"site": "S1", "mean": -1.83, "tensor": [[-1.83, -0.01, 0.1], [0.1, -1.83, -0.01], [-0.01, 0.1, -1.83]]}, {"site": "S2", "mean": -1.73, "tensor": [[-1.73, -0.48, -0.36], [-0.36, -1.73, -0.48], [-0.48, -0.36, -1.73]]}, {"site": "S3", "mean": -1.86, "tensor": [[-1.86, 0.07, 0.03], [0.03, -1.86, 0.07], [0.07, 0.03, -1.86]]}, {"site": "S4", "mean": -1.64, "tensor": [[-1.57, -0.44, -0.5], [-0.44, -1.77, -0.43], [-0.52, -0.5, -1.57]]}]}, "ground_state": {"method": "r²SCAN", "program": "dft", "energy_above_hull_meV_per_atom": 0, "magnetic_order": "none"}, "notes_on_the_results": {"notes": ["Where the gap without exact exchange is narrow or closed, as it is here, HSE06's electronic permittivity can be far off."]}, "run_times": {"this_property": ["HSE06 single point (56 atoms, 3×3×3 k-mesh): 5.4 min on 16 vCPUs (Intel Xeon).", "HSE06 DFPT permittivity and Born charges with their ground state (56 atoms, 3×3×3 k-mesh, further k-points of its own for the field's response): 25 min on 32 vCPUs (Intel Xeon).", "Together these used 15 vCPU-hours."]}}